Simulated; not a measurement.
{"formula": "HfS2", "space_group": "R-3m", "property": "point defect", "of": {"defect": "P on S's site"}, "method": {"name": "r²SCAN+rVV10 supercell at one k-point, searched from several starting structures in PBEsol, corrected for its size, and set against HSE06's band edges", "program": "VASP 6.6.1, with our DFT code for the band edges and the permittivity, and pydefect 0.10.1 for the correction", "known_error": "Twenty-four acceptors' levels were 0.26 eV from measured ones on average, and mostly too deep; formation energies were 0.5 eV off for Schottky and Frenkel pairs, nearly all in halides, and a like calculation of neutral oxygen vacancies was 0.8 eV off."}, "notes": ["Charges from +3 to −1 were calculated, in a supercell of 48 atoms whose images lie 10.3 Å apart. There, at one mean-value k-point, away from Γ, VASP relaxed 15 defect structures with PBEsol, and then, with r²SCAN+rVV10, the best at each charge that the defect held. A relaxation stops, often at its first step in the second functional, once it is predicted to gain under 4 meV more in the first or 8 meV in the second, and that gain is counted. One that runs out of steps may have up to 50 meV left. The size correction (after Kumagai and Oba) uses a static permittivity of 5 to 36 by axis.", "Only the nearest neighbours are listed, so longer bonds may be left out.", "The remaining notes are on the crystal's structure and ground state.", "The gap in r²SCAN+rVV10 is typically 20 to 30% too narrow, by our tests."], "caution": "Some of these results are doubtful; see the notes after them.", "structure": {"cell": {"a": 3.633, "c": 18.021}, "sites": [["Hf", "3a", 0, 0, 0], ["S", "6c", 0, 0, 0.2536]], "relaxed_in": "r²SCAN+rVV10", "starting_structure": "a calculated one from the Alexandria database"}, "values": {"host_band_gap_eV": 1.78, "stable_charges": null, "transition_levels": [{"charges": "+3/+1", "above_valence_band_eV": null, "below_conduction_band_eV": null}, {"charges": "+1/0", "above_valence_band_eV": null, "below_conduction_band_eV": null}, {"charges": "0/-1", "above_valence_band_eV": 0.7, "below_conduction_band_eV": 1.08}], "formation_energy_with_fermi_level_at_valence_band_top_eV": {"+3": 0.61, "+2": 1.36, "+1": null, "0": 1.91, "-1": 2.62}, "formation_energy_with_fermi_level_in_mid_gap_eV": null, "growth_for_these_energies": {"favours_the_defect": "most", "chemical_potentials_from_elements_at_0_K_eV": {"P": -0.45, "S": -1.47}, "in_equilibrium_with": ["solid HfPS from Alexandria"]}, "unpaired_electrons": {"+3": 0, "+1": 0, "0": 1, "-1": 0}, "capture_of_a_carrier": {"charge_before": 0, "captures": "electron", "zero_phonon_line_eV": 1.08, "relaxation_energy_eV": 0.47, "mean_phonon_energy_meV": 25, "huang_rhys_factor": 19.2, "classical_barrier_to_nonradiative_capture_eV": 0.19, "emission_peak_if_radiative_eV": 0.6, "emission_width_at_300_K_eV": 0.38}}, "ground_state": {"method": "r²SCAN+rVV10", "program": "our DFT code", "energy_above_hull_meV_per_atom": 7, "magnetic_order": "none"}, "notes_on_the_results": {"notes": ["Aligned by the mean electrostatic potential, HSE06's valence-band top lies 0.31 eV below r²SCAN+rVV10's, and its conduction-band bottom 0.18 eV above r²SCAN+rVV10's, whose gap is 1.28 eV with the supercell's settings. These values leave out spin–orbit coupling, which hardly changes the ground state's gap. Unless it is said below, a deep level stays put while those edges move, so its depth changes by that edge's shift.", "At a charge of −1, it has 3 Hf at 2.51 Å, where S had 3 Hf at 2.54 Å. At a charge of 0, with one unpaired electron and 44% of the atoms' spin on one P, it has 3 Hf at 2.58 Å, where S had 3 Hf at 2.54 Å. At a charge of +3, it has 2 S at 2.11 to 2.21 Å and 2 Hf at 2.50 to 2.70 Å, where S had 3 Hf at 2.54 Å (of which 1 Hf is now 3.85 Å away), and lies 1.7 Å off the site, and one Hf atom has moved 1.3 Å away from the defect's site.", "At a charge of +1 it or the atoms near it can rearrange, but the best such structure that was found misses being stable by 0.17 eV where it comes nearest: it has 1 S at 2.35 Å and 3 Hf at 2.51 to 2.75 Å, where S had 3 Hf at 2.54 Å, and lies 0.5 Å off the site.", "At a charge of 0 the defect can capture an electron from the conduction-band bottom, which frees 1.08 eV. The atoms then move, by 3.0 amu^½ Å in mass-weighted distance, and give 0.47 eV to phonons, so the emission peaks at 0.60 eV. Of that relaxation, 0.15 eV is the correction for the cell's size, mostly for the ions' polarisation beyond it. The motion and its forces are only those within the cell. By the forces that set off that motion, the phonons' mean energy is 25 meV, and so the Huang–Rhys factor is 19. That makes the band 0.25 eV wide at half its height in the cold, and 0.38 eV at 300 K. The two states' parabolas cross 0.19 eV up, which is the classical barrier to capture without light. Any error in HSE06's gap passes into these energies. Stiff modes rule the phonons' mean energy, so the Huang–Rhys factor is a lower bound. In our tests in GaN, this method's emission peaks were 0.15 to 0.9 eV too low.", "The closed shell at a charge of +1 came out unstable beside a stable open one, from whose structure it wasn't started. So a lower form or spin of it may have been missed, and its energy and levels aren't settled. That charge may be the lowest in mid-gap, so the energy there isn't settled.", "These numbers aren't settled, and are only for information. The charges that came out stable are +3, 0 and −1. With the Fermi level at the valence-band top, the formation energy came out at 1.65 eV at a charge of +1. Counted from the valence-band top, the runs put the level (+3/0) at 0.43 eV. In mid-gap the formation energy came out at 1.73 eV.", "The remaining notes are on the crystal's structure and ground state.", "The crystal lies 7 meV per atom above another structure of this formula, in space group P-3m1."]}, "run_times": {"this_property": ["Our DFT code, r²SCAN single point, 2 runs (3 atoms): 3 s (196 k-points) and 4 s (500 k-points) on 4 vCPUs (AMD EPYC).", "Our DFT code, r²SCAN single point with band energies, 3 runs (3 atoms): from 5 s (196 k-points, bands at 16 k-points) to 6 s (196 k-points, bands at 99 k-points) on 4 vCPUs (AMD EPYC), summing to 16 s.", "Our DFT code, HSE06 single point with band energies (3 atoms, 256 k-points, bands at 3 k-points): 31 s on 16 vCPUs (AMD EPYC).", "Our DFT code, r²SCAN DFPT Γ-point phonons, permittivity and Born charges with their ground state (3 atoms, 242 k-points, further k-points of its own for the field's response): 21 s on 4 vCPUs (AMD EPYC).", "pydefect, finite-size charge corrections, 25 runs: 2 to 4 s each on 4 vCPUs, summing to 63 s.", "Its runs, timed or not, include those on the perfect crystal, and any on an element, but not those behind its hull of competing phases."]}}